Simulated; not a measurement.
{"formula": "Nb2Se9", "space_group": "P-1", "property": "point defect", "of": {"defect": "O on Se's site", "site": ["Se", "2i", 0.4646, 0.3039, 0.6445]}, "method": {"name": "r²SCAN+rVV10 supercell at one k-point, searched from several starting structures in PBEsol, corrected for its size, and set against HSE06's band edges", "program": "VASP 6.6.1, with our DFT code for the band edges and the permittivity, and pydefect 0.10.1 for the correction", "known_error": "This sort of defect wasn't checked systematically, but donors' levels deeper than 0.1 eV were 0.4 eV from measured ones on average, and anion vacancies' 0.6 eV; formation energies were 0.5 eV off for Schottky and Frenkel pairs, nearly all in halides, and a like calculation of neutral oxygen vacancies was 0.8 eV off."}, "notes": ["O₂ is taken as no richer than at 1000 K and 1 bar, and all else is at 0 K."], "caution": "Some of these results are doubtful; see the notes after them.", "values": {"host_band_gap_eV": 1.48, "stable_charges": [1, 0, -1, -2], "transition_levels": [{"charges": "+1/0", "above_valence_band_eV": 0.24, "below_conduction_band_eV": 1.24}, {"charges": "0/-1", "above_valence_band_eV": 0.69, "below_conduction_band_eV": 0.79}, {"charges": "-1/-2", "above_valence_band_eV": 1.08, "below_conduction_band_eV": 0.4}], "formation_energy_with_fermi_level_at_valence_band_top_eV": {"+1": 1.91, "0": 2.15, "-1": 2.83, "-2": 3.92}, "formation_energy_with_fermi_level_in_mid_gap_eV": 2.09, "growth_for_these_energies": {"favours_the_defect": "most", "chemical_potentials_from_elements_at_0_K_eV": {"O": -2.81, "Se": 0.0}, "in_equilibrium_with": ["elemental Se", "solid Nb₂O₅ from the Materials Project"]}, "unpaired_electrons": {"+1": 1, "0": 0, "-1": 1, "-2": 0}}, "structure": {"cell": {"a": 8.213, "b": 8.351, "c": 8.464, "alpha": 98.83, "beta": 94.66, "gamma": 91.96}, "sites": [["Nb", "2i", 0.0838, 0.1375, 0.1023], ["Nb", "2i", 0.4109, 0.4022, 0.3626], ["Se", "2i", 0.0515, 0.5936, 0.7793], ["Se", "2i", 0.0759, 0.8405, 0.1747], ["Se", "2i", 0.1089, 0.2878, 0.4146], ["Se", "2i", 0.1666, 0.0258, 0.8104], ["Se", "2i", 0.2303, 0.4265, 0.0884], ["Se", "2i", 0.311, 0.6824, 0.5046], ["Se", "2i", 0.4046, 0.0954, 0.1913], ["Se", "2i", 0.4646, 0.3039, 0.6445], ["Se", "2i", 0.4734, 0.6889, 0.917]], "relaxed_in": "r²SCAN+rVV10", "starting_structure": "a calculated one from the Materials Project"}, "ground_state": {"method": "r²SCAN+rVV10", "program": "our DFT code", "energy_above_hull_meV_per_atom": 0, "magnetic_order": "none"}, "notes_on_the_results": {"notes": ["Charges from +2 to −2 were calculated, in a supercell of 66 atoms whose images lie 11.9 Å apart. There, at one mean-value k-point, away from Γ, VASP relaxed 16 defect structures with PBEsol, and then, with r²SCAN+rVV10, the best at each charge that the defect held. A relaxation stops, often at its first step in the second functional, once it is predicted to gain under 4 meV more in the first or 8 meV in the second, and that gain is counted. One that runs out of steps may have up to 50 meV left. The size correction (after Kumagai and Oba) uses a static permittivity of 7 to 22 by axis. Of three sites it is on the one that is lowest at a charge of 0, by 0.02 and 0.15 eV in PBEsol. Its other charges were started only there, and on another site its levels may differ. Of the nine sites that Se has, only three were calculated.", "Aligned by the mean electrostatic potential, HSE06's valence-band top lies 0.30 eV below r²SCAN+rVV10's, and its conduction-band bottom 0.30 eV above r²SCAN+rVV10's, whose gap is 0.89 eV with the supercell's settings. Unless it is said below, a deep level stays put while those edges move, so its depth changes by that edge's shift.", "At a charge of 0, it has 1 Se at 1.90 Å and 2 Nb at 2.17 Å, where Se had 1 Se at 2.33 Å and 2 Nb at 2.64 Å, and lies 0.7 Å off the site. At a charge of −1, with one unpaired electron and 79% of the atoms' spin on two Nb, it has 2 Nb at 1.98 to 2.03 Å, where Se had 1 Se at 2.33 Å and 2 Nb at 2.64 Å (of which 1 Se is now 2.62 Å away), and lies 0.8 Å off the site. At a charge of +1, with one unpaired electron and 83% of the atoms' spin on two Nb, it has 1 Se at 1.92 Å and 2 Nb at 2.14 to 2.17 Å, where Se had 1 Se at 2.33 Å and 2 Nb at 2.64 Å, and lies 0.8 Å off the site. At a charge of −2, it has 2 Nb at 2.01 to 2.04 Å, where Se had 1 Se at 2.33 Å and 2 Nb at 2.64 Å (of which 1 Se is now 2.58 Å away), and lies 0.7 Å off the site.", "At a charge of 0 the defect can capture an electron from the conduction-band bottom, which frees 0.79 eV. Its luminescence isn't settled, since with the atoms held the charge of −1 didn't stay on the defect, so these numbers are only for information. The atoms then move, by 11.6 amu^½ Å in mass-weighted distance, and give 0.65 eV to phonons, so the emission peaks at 0.14 eV. Of that relaxation, 0.03 eV is the correction for the cell's size, mostly for the ions' polarisation beyond it. The motion and its forces are only those within the cell. By the forces that set off that motion, the phonons' mean energy is 8 meV, and so the Huang–Rhys factor is 82. That makes the band 0.17 eV wide at half its height in the cold, and 0.43 eV at 300 K. The two states' parabolas cross 0.01 eV up, which is the classical barrier to capture without light. Any error in HSE06's gap passes into these energies.", "The level (+1/0) lies inside r²SCAN's own valence band, and would leave the gap if it moved with that edge to HSE06's. An electron that might trap itself beside it wasn't sought. Only the nearest neighbours are listed, so longer bonds may be left out.", "The remaining notes are on the crystal's structure and ground state.", "At its size, the gap in r²SCAN+rVV10 is typically 20 to 40% too narrow, by our tests, and can be under half the real one."]}, "run_times": {"this_property": ["Our DFT code, r²SCAN single point, 2 runs (22 atoms): 9 s (3×3×3 k-mesh) and 18 s (80 k-points) on 16 vCPUs (AMD EPYC).", "Our DFT code, r²SCAN single point with band energies, 4 runs (22 atoms): from 10 s (36 k-points, bands at 4 k-points) to 52 s (48 k-points, bands at 151 k-points) on 16 vCPUs (AMD EPYC), summing to 1.9 min.", "Our DFT code, HSE06 single point with band energies (22 atoms, 24 k-points, bands at 3 k-points): 6.0 min on 32 vCPUs (AMD EPYC).", "Our DFT code, r²SCAN DFPT Γ-point phonons, permittivity and Born charges with their ground state (22 atoms, 48 k-points, further k-points of its own for the field's response): 6.9 min on 16 vCPUs (AMD EPYC).", "pydefect, finite-size charge corrections, 18 runs: 1 to 4 s each on 4 vCPUs (AMD EPYC), summing to 39 s.", "Its runs, timed or not, include those on the perfect crystal, and any on an element, but not those behind its hull of competing phases."]}}